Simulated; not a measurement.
{"series": "exchange with a surface group, as the site's atoms change (reaction: Si(SiH₃)₄(g) + H* → Si(SiH₃)₃* + SiH₄(g); crystal: Si; face: (001)-2×1; cover of the other sites: H)", "what_changes": "the site's atoms", "about": "These values are gathered from the members' own records, and the series may have further members that aren't given here. A pair of members is compared in the methods that have both. The methods disagree on it if two put it in opposite orders, each by more than any stated margin, and it's otherwise too close to tell if one is within that margin. Signs are counted likewise. A percentage is null where the mean size is within the margin. Agreement between methods doesn't show that they're right.", "quantities": [{"quantity": "the reaction energy, in eV", "methods_and_checks": ["Plane-wave PAW DFT on slabs in the DFT code, with no zero-point terms. A learned potential proposed the structures, r²SCAN+rVV10 converged them, and any other method is a single point on those. This sort of step hasn't been checked against measurements. Where 17 of our saddles' energies from the gas were set against experiments, mostly for small molecules on silicon and metals, r²SCAN+rVV10 was off by 0.38 eV on average (70% of their mean size), and too low in 16. On the same structures the error was 0.30 eV (55%) in rev-vdW-DF2, 0.28 eV (51%) in RPBE. RPBE has no dispersion term, so can put a state that dispersion binds, as it does a large adsorbed molecule, far too high. The methods' agreement is therefore also counted without it."], "members": [{"member": "at a surface Ge atom next to Ge", "r²SCAN+rVV10": -0.65, "HSE06-D3(BJ)": -0.94, "rev-vdW-DF2": -0.71, "RPBE": 0.22, "ωB97M-V": -0.87}, {"member": "at a surface Ge atom next to Si", "r²SCAN+rVV10": -0.65, "HSE06-D3(BJ)": -0.94, "rev-vdW-DF2": -0.71, "RPBE": 0.22, "ωB97M-V": -0.87}], "agreement": {"margin": 0.03, "all methods but RPBE": {"on_each_member's_sign": {"agree": 2, "disagree": 0}, "on_each_pair's_order": {"agree": 0, "disagree": 0, "too_close_to_tell": 1}}, "all methods": {"on_each_member's_sign": {"agree": 0, "disagree": 2}, "on_each_pair's_order": {"agree": 0, "disagree": 0, "too_close_to_tell": 1}}, "HSE06-D3(BJ) against r²SCAN+rVV10": {"on_each_member's_sign": {"agree": 2, "disagree": 0}, "on_each_pair's_order": {"agree": 0, "disagree": 0, "too_close_to_tell": 1}, "mean_difference": -0.29, "mean_absolute_difference_as_percent_of_the_mean_size": 44.6, "mean_absolute_difference_in_changes_between_members_as_percent_of_their_mean_size": null}, "rev-vdW-DF2 against r²SCAN+rVV10": {"on_each_member's_sign": {"agree": 2, "disagree": 0}, "on_each_pair's_order": {"agree": 0, "disagree": 0, "too_close_to_tell": 1}, "mean_difference": -0.06, "mean_absolute_difference_as_percent_of_the_mean_size": 9.2, "mean_absolute_difference_in_changes_between_members_as_percent_of_their_mean_size": null}, "ωB97M-V against r²SCAN+rVV10": {"on_each_member's_sign": {"agree": 2, "disagree": 0}, "on_each_pair's_order": {"agree": 0, "disagree": 0, "too_close_to_tell": 1}, "mean_difference": -0.22, "mean_absolute_difference_as_percent_of_the_mean_size": 33.8, "mean_absolute_difference_in_changes_between_members_as_percent_of_their_mean_size": null}, "RPBE against r²SCAN+rVV10": {"on_each_member's_sign": {"agree": 0, "disagree": 2}, "on_each_pair's_order": {"agree": 0, "disagree": 0, "too_close_to_tell": 1}, "mean_difference": 0.87, "mean_absolute_difference_as_percent_of_the_mean_size": 133.8, "mean_absolute_difference_in_changes_between_members_as_percent_of_their_mean_size": null}}}]}